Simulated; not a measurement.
{"formula": "Rb3Ba2UO6", "space_group": "C2/m", "property": "relaxed structure and formation energy", "method": {"name": "r²SCAN+U (U = 1 eV on uranium)", "program": "dft", "known_error": "On oxides and halides of Ce and uranium in our tests, it missed measured formation enthalpies by 0.04 eV per atom on average."}, "notes": ["A learned potential took the relaxation's first steps, and DFT finished it. No distortion of lower symmetry was looked for, except any that an order of spins or orbitals brings, so the crystal may be unstable against one.", "The values with spin–orbit coupling rest on a further run, with no atom moved and the spins started along c. All the others leave it out.", "The hull is built from a list of measured and predicted phases of these elements, in the same method. Most of those were relaxed by a learned potential and then loosely by DFT, which in a few left the potential's cell as it was.", "The energies of the metals with a U, and of O₂, F₂ and Cl₂, each have a shift that is fitted to measured formation enthalpies.", "A label such as Rb1 counts that element's sites, in the structure's order.", "The formation energy is relative to bcc Rb, bcc Ba, uranium's fitted energy and O₂'s fitted energy.", "Our list of phases has no other structure of this formula, so none was compared.", "The moments on uranium are the spins alone, without the orbital moment, which opposes the spin and is usually as large or larger. The real moments on uranium, and their order, may be quite different, or they may vanish.", "Uranium has no stable isotope, so this crystal is radioactive.", "The formation energy isn't corrected for spin–orbit coupling.", "In our tests on UO₂, CeO₂ and CeF₃, the gap in r²SCAN+U was about 1 to 3 eV too narrow (against the measured gaps in Chen and Kaltsoyannis, J. Phys. Chem. C 126, 11426, 2022; Lukens et al., Chemical Science, 2023; and Itoh et al., Journal of Luminescence, 2009).", "With spin–orbit coupling a gap in r²SCAN+U is usually too narrow, so it needn't be nearer the real one than the gap without.", "r²SCAN+U can choose the wrong magnetic order, or give one to a crystal that really has none."], "caution": "Some of these results are doubtful; see the notes after them.", "values": {"formation_energy_eV_per_atom": -2.688, "energy_above_hull_meV_per_atom": 0, "band_gap_eV": 2.32, "gap_is_direct": true, "least_direct_gap_eV": 2.32, "density_g_per_cm3": 5.85, "volume_Å3_per_atom": 20.46, "magnetic_order": "ferromagnetic", "kind_of_order_is_decided_in_this_method": false, "net_moment_μB_per_formula_unit": 1.0, "band_gap_with_spin_orbit_eV": 2.19, "dimensions_of_bonding": 3, "is_polar": false, "nearest_neighbours_Å": {"U–O": 2.19, "Ba–O": 2.7, "Rb–O": 2.86}, "neighbours": {"Rb1": "6 O (4 at 2.88 and 2 at 3.29 Å)", "Rb2": "6 O (2 at 2.86, 2 at 2.88 and 2 at 3.31 Å)", "Ba": "6 O (4 at 2.70 and 2 at 2.71 Å)", "U": "6 O at 2.19 Å [UO₆ octahedron]", "O1": "1 U at 2.19 Å, 2 Ba at 2.70 Å and 3 Rb (2 at 2.86 and 1 at 3.29 Å)", "O2": "1 U at 2.19 Å, 2 Ba at 2.70 and 2.71 Å and 3 Rb (2 at 2.88 and 1 at 3.31 Å)"}, "shortest_distances_of_other_pairs_Å": {"Rb–Rb": 3.76, "Ba–U": 3.82, "Ba–Ba": 3.82, "Rb–U": 3.9, "Rb–Ba": 3.92}, "lowest_mixture_of_other_formulas": [{"formula": "Rb4UO5", "space_group": "P-1", "share_of_atoms": 0.417, "formation_energy_eV_per_atom": -2.399, "structure_is_by_analogy": true}, {"formula": "RbBa2UO5", "space_group": "Immm", "share_of_atoms": 0.375, "formation_energy_eV_per_atom": -3.079, "structure_is_from": "Alexandria"}, {"formula": "BaO", "space_group": "Fm-3m", "share_of_atoms": 0.167, "formation_energy_eV_per_atom": -2.833, "structure_is_from": "the Materials Project"}, {"formula": "Rb", "share_of_atoms": 0.042}], "energy_above_that_mixture_meV_per_atom": -62}, "structure": {"cell": {"a": 6.618, "b": 11.459, "c": 6.842, "beta": 108.88}, "sites": [["Rb", "2a", 0, 0, 0], ["Rb", "4g", 0, 0.3361, 0], ["Ba", "4h", 0, 0.1668, 0.5], ["U", "2d", 0, 0.5, 0.5], ["O", "4i", 0.2861, 0, 0.6866], ["O", "8j", 0.2003, 0.362, 0.6869]], "relaxed_in": "r²SCAN+U (U = 1 eV on uranium)", "before_relaxation": {"source": "a calculated one from the Alexandria database", "space_group": "C2/m", "cell": {"a": 6.677, "b": 11.578, "c": 6.936, "beta": 108.78}, "sites": [["Rb", "2a", 0, 0, 0], ["Rb", "4g", 0, 0.3391, 0], ["Ba", "4h", 0, 0.167, 0.5], ["U", "2d", 0, 0.5, 0.5], ["O", "4i", 0.2875, 0, 0.6853], ["O", "8j", 0.1988, 0.3633, 0.6862]]}}, "notes_on_the_results": {"notes": ["The lowest orders that were compared lie within 1 meV per magnetic atom of each other, so in this method the crystal would order only below about 10 K, if at all, unless other pairs of spins couple more strongly.", "Through its 6 O, Ba shares edges with 3 Ba and 3 U. Through its 6 O, U shares edges with 6 Ba. That count leaves out Rb.", "The relaxed crystal is itself among the listed phases, one from Alexandria.", "The magnetic order is undecided, since the lowest states are too close to rank with confidence.", "Occupations of the f shells' natural orbitals, out of 1 for each spin, with U = 1 eV on uranium: U, majority 0.99, 0.23, 0.22 × 2, 0.09, 0.08 × 2 and minority 0.18, 0.16 × 2, 0.09, 0.08 × 2, 0.00. These 5f orbitals are found without spin–orbit coupling, which would mix them, so the real states are combinations of them.", "The electrons with a U may settle in several states, and this is the lowest that a search found in this cell.", "The band gap is direct, at Γ. Both edges of the gap belong to the majority spin."]}, "run_times": {"relaxation_and_ground_state": ["The learned potential PET-OMat, first guess at the structure, which DFT may not use (12 atoms): 13 s on 4 vCPUs (AMD EPYC).", "r²SCAN+U single point, 12 runs: from 9 s (12 atoms, 3×3×3 k-mesh, light settings) to 58 s (24 atoms, 12 k-points, spin-polarised, light settings) on 4 vCPUs (Intel Xeon), summing to 7.2 min.", "r²SCAN+U single point, 5 runs (spin-polarised): from 13 s (12 atoms, 180 k-points) to 52 s (24 atoms, 96 k-points) on 16 vCPUs, summing to 2.6 min.", "r²SCAN+U search for the lowest filling of the orbitals, 2 runs (12 atoms, 18 k-points, spin-polarised, light settings): 14 s to 1.8 min each on 4 vCPUs (Intel Xeon).", "r²SCAN+U relaxation (12 atoms, 36 k-points, spin-polarised, 7 steps): 1.7 min on 16 vCPUs (Intel Xeon).", "r²SCAN+U single point with band energies, 2 runs (12 atoms, 192 k-points, spin-polarised): 15 s (bands at 5 k-points) and 53 s (bands at 97 k-points) on 16 vCPUs.", "r²SCAN+U single point with band energies (12 atoms, 3×3×3 k-mesh, bands at 14 k-points, spin-polarised): 31 s on 4 vCPUs (Intel Xeon).", "r²SCAN+U+SOC single point with band energies, 2 runs (12 atoms, 3×3×3 k-mesh): 53 s (bands at 14 k-points) and 4.4 min (with a search for the band edges over many further k-points) on 16 vCPUs (Intel Xeon).", "Together these used 3.5 vCPU-hours."]}}